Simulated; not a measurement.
{"formula": "CeAc2NiO6", "space_group": "C2/m", "property": "band gap", "method": {"name": "HSE06, without phonons or spin–orbit coupling, but for the values that name the coupling", "program": "dft", "known_error": "In our tests on 44 magnetic insulators of 3d metals, HSE06 missed the measured gap, mostly an edge of absorption, by 0.7 eV on average, and was usually too wide."}, "notes": ["Whether the gap is direct is judged in the zone of the magnetic cell, which is twice as large as the crystal's primitive cell and folds its bands.", "Excitations within a partly filled d shell can absorb light far below this gap.", "That is with the moments along c, and is only an estimate, since a magnet's band edges may be other states in the two methods.", "The remaining notes are on the crystal's structure and ground state.", "r²SCAN+U can choose the wrong magnetic order, or give one to a crystal that really has none."], "structure": {"cell": {"a": 10.181, "b": 5.833, "c": 5.994, "beta": 123.82}, "sites": [["Ce", "2a", 0, 0, 0], ["Ni", "2d", 0, 0.5, 0.5], ["Ac", "4i", 0.2435, 0, 0.7257], ["O", "4i", 0.2555, 0, 0.1539], ["O", "8j", 0.0594, 0.2544, 0.3204]], "relaxed_in": "r²SCAN+U (U = 1 eV on Ce and 2.4 eV on Ni)", "starting_structure": "a calculated one from the Alexandria database"}, "values": {"band_gap_eV": 3.5, "gap_type": "direct", "least_direct_gap_eV": 3.5, "band_gap_with_spin_orbit_eV": 3.43, "sizes_of_the_largest_moments_within_atomic_spheres_μB": {"Ni": 1.71}}, "ground_state": {"method": "r²SCAN+U", "program": "dft", "energy_above_hull_meV_per_atom": 92, "band_gap_eV": 2.04, "band_gap_with_spin_orbit_eV": 1.97, "magnetic_order": "antiferromagnetic"}, "notes_on_the_results": {"notes": ["The gap with spin–orbit coupling is HSE06's, less the 0.07 eV that the coupling takes from the gap in r²SCAN+U on this structure."]}, "run_times": {"this_property": ["HSE06 single point with band energies (20 atoms, 24 k-points, bands at 6 k-points, spin-polarised): 7.9 min on 32 vCPUs (Intel Xeon)."]}}